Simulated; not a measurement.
{"formula": "Ti5S8", "space_group": "C2/m", "property": "surface energy and work function", "of": {"face": "(1 1 -1)", "termination": "2 S, with 2 Ti at 0.27 Å beneath it as cut"}, "method": {"name": "r²SCAN on a slab", "program": "dft", "known_error": "In our r²SCAN tests on four faces of Fe and Ni, work functions were 0.25 to 1.0 eV too low, and Fe's mean surface energy matched measurement; other magnets' are untested."}, "notes": ["The slab was started in the crystal's magnetic order, and no other was tried at the face.", "The surface stress is rough: in our test on one face of a metal, it went from 0.8 to 1.9 N/m with the mesh and the thickness.", "The cut breaks 9.0 Ti–S (2.49 Å) bonds per nm², for the two new faces together.", "The slab is bare and stoichiometric. A learned potential (PET-OMat) chose its cut and starting positions, from which r²SCAN relaxed it. A reconstruction may have been missed, and no other thickness was tried."], "caution": "The crystal's structure or ground state is in some doubt; see the notes after the results.", "structure": {"cell": {"a": 11.538, "b": 6.882, "c": 8.232, "beta": 133.81}, "sites": [["Ti", "2a", 0, 0, 0], ["Ti", "4h", 0, 0.2644, 0.5], ["Ti", "4i", 0.2559, 0, 0.0108], ["S", "4i", 0.0352, 0, 0.3304], ["S", "4i", 0.4587, 0, 0.6671], ["S", "8j", 0.2082, 0.2491, 0.1697]], "relaxed_in": "r²SCAN", "starting_structure": "a calculated one from the Materials Project", "slab": {"atoms": 52, "thickness_A": 10.6, "surface_cell": {"a": 6.72, "b": 13.71, "gamma": 76.0}}}, "values": {"surface_energy_J_per_m2": 0.4, "work_function_eV": 4.76, "tensile_surface_stress_averaged_over_directions_N_per_m": 0.5, "outer_atoms_move_out_from_slab_middle_A": {"S": 0.06}}, "ground_state": {"method": "r²SCAN", "program": "dft", "energy_above_hull_meV_per_atom": 2, "magnetic_order": "antiferromagnetic", "kind_of_order_is_decided_in_this_method": false}, "notes_on_the_results": {"notes": ["The remaining notes are on the crystal's structure and ground state.", "Learned potentials relaxed some other structures of this formula and put them higher, and DFT didn't calculate them, so one may still be lower.", "The magnetic order is undecided, since the lowest states are too close to rank with confidence. Only some starts reach its moments, and DFT often gives such a metal moments that the real one lacks, so this one's may not be real."]}, "run_times": {"this_property": ["The learned potential PET-OMat, first guess at the structure, which DFT may not use (26 atoms): 8 s on 4 vCPUs (AMD EPYC).", "The learned potential PET-OMat, screening and relaxations of candidate slabs, 4 runs: from 44 s (at most 96 atoms, 1 face) to 4.6 min (at most 96 atoms, 7 faces) on 16 vCPUs, summing to 10 min.", "r²SCAN relaxation in a fixed cell, 4 runs (spin-polarised, cell with vacuum): from 80 s (26 atoms, 36 k-points, 5 steps) to 3.3 min (52 atoms, 24 k-points, 4 steps) on 16 vCPUs (AMD EPYC), summing to 10 min.", "r²SCAN single point, 7 runs (spin-polarised): from 64 s (26 atoms, 81 k-points, cell with vacuum) to 3.4 min (26 atoms, 480 k-points) on 16 vCPUs (AMD EPYC), summing to 16 min.", "Together these used 9.8 vCPU-hours.", "These runs were for 4 cuts of its faces together."]}}